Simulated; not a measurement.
{"formula": "Gd2HfN3", "space_group": "P-3m1", "property": "magnetic ground state among collinear orders", "method": {"name": "r²SCAN", "program": "dft", "known_error": "On compounds whose moments are Gd's in our tests, it told rightly whether a magnet has a net moment or is an antiferromagnet in 74 of 88, and gave a net moment to 14 of the 68 antiferromagnets. Its competing phases and elements may have used any of our builds. Put on one zero, their energies agreed within 0.13 meV per atom in nine of ten, but about one magnetic run in fifty ended in another state."}, "notes": ["The moments are spins alone, and a site's is that within a sphere whose radius is about 0.4 of its atom's shortest bond.", "A label such as N2 counts that element's sites, in the structure's order.", "The values with spin–orbit coupling rest on a further run, with no atom moved and the spins started along c. All the others leave it out.", "r²SCAN can choose the wrong magnetic order in a metal."], "caution": "Some of these results are doubtful; see the notes after them.", "structure": {"cell": {"a": 3.371, "c": 8.441}, "sites": [["Gd", "2d", "1/3", "2/3", 0.33], ["Hf", "1a", 0, 0, 0], ["N", "1b", 0, 0, 0.5], ["N", "2d", "1/3", "2/3", 0.8577]], "relaxed_in": "r²SCAN", "starting_structure": "a calculated one from the Open Quantum Materials Database"}, "values": {"magnetic_order": "antiferromagnetic", "kind_of_order_is_decided_in_this_method": false, "net_moment_μB_per_formula_unit": 0.0, "site_moments_μB": {"Gd": [6.91, -6.91], "N2": [0.05, -0.05]}, "with_spin_orbit": {"sizes_of_spin_moments_μB": {"Gd": 6.87}}, "without_it_on_the_same_k_points": {"sizes_of_spin_moments_μB": {"Gd": 6.91}}, "list_of_orders": [{"order": "the ground state's order (spins opposed in none of the Gd–Gd pairs at 3.37 Å, all at 3.47 Å, all at 4.84 Å and all at 5.90 Å)", "energy_meV_per_magnetic_atom": -3.4}, {"order": "parallel spins", "energy_meV_per_magnetic_atom": 0}, {"order": "spins opposed in none of the Gd–Gd pairs at 3.37 Å, all at 3.47 Å, all at 4.84 Å and 2/3 at 5.90 Å", "energy_meV_per_magnetic_atom": 4.0}, {"order": "spins opposed in none of the Gd–Gd pairs at 3.37 Å, none at 3.47 Å, none at 4.84 Å and 1/3 at 5.90 Å", "energy_meV_per_magnetic_atom": 4.6}]}, "ground_state": {"method": "r²SCAN", "program": "dft", "energy_above_hull_meV_per_atom": 11}, "notes_on_the_results": {"notes": ["By their coarse meshes of k-points, the list's energies can be several meV off.", "The magnetic order is undecided, since the lowest states are too close to rank with confidence. One of them has a net moment of 14.0 μB per formula unit, and the values are for another. Spins are parallel out to 3.37 Å, and opposed in all of the Gd–Gd pairs at 3.47 Å and in all at 4.84 Å. The spins form alternating (001) layers, 2.9 to 5.6 Å apart. The pairs that N bridges at over 140° are Gd–N–Gd at 4.84 Å (180°), all opposed.", "This is the lowest state found from nine collinear starts. The list's distances and energies, per Gd, are from rougher runs with fewer k-points, on the structure relaxed from parallel spins. With the full k-points, and relaxed only where that promised a gain, this state lies 3.4 meV per Gd below parallel spins. Relaxing this order promised next to no gain, so its structure is the one to which the parallel start relaxed. The list leaves out further states, from +4.7 up."]}}